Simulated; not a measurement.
{"formula": "BaLu2O4", "space_group": "Pnma", "property": "refractive index and optical absorption", "method": {"name": "r²SCAN by independent particles, moved to HSE06's gap, without excitons, local fields, phonons or spin–orbit coupling", "program": "dft", "known_error": "In our tests on 54 crystals with direct gaps over 1.2 eV, it missed the refractive index measured below the gap by 3% on average, while Abbe numbers were about a quarter too high, and absorption near the edge was often only half the measured."}, "notes": ["r²SCAN puts lutetium's filled 4f level too high, so it may form the valence top here or mix into it, where a real crystal's doesn't.", "The remaining notes are on the crystal's structure and ground state.", "The gap in r²SCAN is typically 20 to 30% too narrow, by our tests."], "caution": "The crystal's structure or ground state is in some doubt; see the notes after the results.", "values": {"refractive_index_at_long_wavelengths": 1.97, "electronic_permittivity": 3.9, "refractive_index_at_589_nm": 2.01, "refractive_index_at_589_nm_by_polarisation": {"along a": 2.0, "along b": 2.02, "along c": 2.0}, "birefringence_at_long_wavelengths": 0.023, "birefringence_at_589_nm": 0.025, "abbe_number": 45, "onset_of_direct_absorption_at_1_per_μm_eV": 5.36, "onset_above_band_gap_eV": 0.67, "onset_of_direct_absorption_at_10_per_μm_eV": 6.52, "direct_absorption_at_589_nm_per_μm": 0, "efficiency_of_an_ideal_solar_cell_0.5_μm_thick_by_direct_absorption_percent": 0.0}, "structure": {"cell": {"a": 10.3, "b": 3.379, "c": 11.931}, "sites": [["Ba", "4c", 0.2464, 0.25, 0.1499], ["Lu", "4c", 0.0724, 0.25, 0.3897], ["Lu", "4c", 0.0781, 0.25, 0.8922], ["O", "4c", 0.07, 0.25, 0.5738], ["O", "4c", 0.2907, 0.25, 0.8461], ["O", "4c", 0.3865, 0.25, 0.5179], ["O", "4c", 0.4805, 0.25, 0.2825]], "relaxed_in": "r²SCAN", "starting_structure": "a calculated one from the Materials Project"}, "ground_state": {"method": "r²SCAN", "program": "dft", "energy_above_hull_meV_per_atom": 0, "magnetic_order": "none"}, "notes_on_the_results": {"notes": ["Every transition is moved up by 1.15 eV, which makes the least direct gap 4.69 eV, as in HSE06. That is also its band gap.", "The transition across r²SCAN's least direct gap, at Γ, is forbidden or nearly so: its Kane energy 2|p|²/m is under 0.01 eV. The first transition at that point whose mean Kane energy is 1 eV or more lies 1.50 eV higher.", "Direct absorption that is under 1 per μm, but can still matter in a thick piece, begins at the least direct gap of 4.69 eV.", "Some polarisation reaches 1 per μm at 5.27 eV, and at 5.44 eV all of them do, a spread of 0.16 eV. By axis, it is first reached at 5.44 eV along a, 5.37 eV along b and 5.27 eV along c.", "Up to 12 eV, the mean ε₂, smoothed, has a peak of 5.6 at 8.8 eV.", "The onsets share the error of HSE06's gap. In our tests on crystals other than halides to which it gave 4 to 6 eV, HSE06 missed 14 measured band gaps by 0.4 eV on average, nearly always too narrow, and 28 edges of absorption by as much, either way.", "The remaining notes are on the crystal's structure and ground state.", "Learned potentials relaxed some other structures of this formula and put them higher, and DFT didn't calculate them, so one may still be lower."]}, "run_times": {"this_property": ["HSE06 single point (28 atoms, 12 k-points): 2.7 min on 16 vCPUs (AMD EPYC).", "r²SCAN single point with independent-particle optics, 2 runs (28 atoms, 48 k-points): 47 s (1 k-point for the optics, 110 empty bands) and 18 min (147 empty bands) on 4 vCPUs (AMD EPYC).", "Together these used 1.9 vCPU-hours."]}}